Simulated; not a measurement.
{"formula": "Cs4U3PuS8", "space_group": "R-3m", "property": "plasma frequency and Fermi velocity", "method": {"name": "r²SCAN+rVV10", "program": "The DFT code and BoltzTraP2 26.3.1", "known_error": "In our tests on 28 metals, its plasma frequencies missed the measured ones by 13% in the median and were mostly too high, most of all in the magnets Fe and FeSn, at 1.7 and 2.6 times the measured."}, "notes": ["BoltzTraP2 interpolated the bands from 320 irreducible k-points. The sums over the Fermi surface are at 300 K, without spin–orbit coupling, averaged over magnetic domains. The plasma frequency is Drude's, unscreened. All electrons are taken to have one mean free path λ, which isn't calculated. Correlations that make electrons heavier are left out.", "In reality an actinide's 5f bands are much changed by spin–orbit coupling and by correlation, which are left out, so these figures are only a rough guide wherever those bands reach the Fermi level.", "These are the figures of the magnetic order that is given, and can change much with that order.", "The remaining notes are on the crystal's structure and ground state.", "A partly filled 5f shell has several states in r²SCAN, and a calculation can end in one that is up to 0.1 eV per atom above the lowest, with another gap and another ranking of the magnetic orders.", "The ground state's moments on uranium and plutonium are the spins alone, without the orbital moments that spin–orbit coupling brings. The real moments on uranium and plutonium, and their order, may be quite different, or they may vanish.", "r²SCAN puts the filled 5f levels of uranium and plutonium too high and the empty ones too low, which can close a gap, and then makes its magnetic order unreliable.", "r²SCAN+rVV10 can give a metal moments that are too large, or that the real one lacks, and can choose the wrong order."], "caution": "Some of these results are doubtful; see the notes after them.", "values": {"plasma_frequency_eV": 0.63, "rms_fermi_velocity_1e5_m_per_s": 2.02, "resistivity_times_mean_free_path_1e-16_ohm_m2": 288, "lowest_plasma_frequency_eV": 0.5, "highest_plasma_frequency_eV": 0.68, "resistivity_times_mean_free_path_along_best_axis_1e-16_ohm_m2": 238, "resistivity_times_mean_free_path_along_worst_axis_1e-16_ohm_m2": 494, "spin_polarisation_of_current_percent": 100}, "structure": {"cell": {"a": 8.315, "c": 24.093}, "sites": [["Cs", "3a", 0, 0, 0], ["Cs", "9e", 0.5, 0, 0], ["U", "9d", 0.5, 0, 0.5], ["Pu", "3b", 0, 0, 0.5], ["S", "6c", 0, 0, 0.2285], ["S", "18h", 0.1654, 0.8346, 0.1049]], "relaxed_in": "r²SCAN+rVV10", "starting_structure": "a calculated one from the Alexandria database"}, "ground_state": {"method": "r²SCAN+rVV10", "program": "dft", "energy_above_hull_meV_per_atom": 0, "magnetic_order": "ferromagnetic", "kind_of_order_is_decided_in_this_method": false}, "notes_on_the_results": {"notes": ["The plasma frequency is 0.68 eV in the ab plane and 0.50 along c, with a root mean square of 0.63.", "The resistivity times λ is 238 × 10⁻¹⁶ Ω m² in the ab plane and 494 along c, with a harmonic mean of 288.", "The mean plasma frequency is 0.63 eV for the majority spin and 0.00 eV for the minority spin, which add in squares. In these sums the two spins have 0.11 and 0.00 states per eV and atom. With one relaxation time, the current's spin polarisation is 100%, in favour of the majority spin.", "In this method it has few carriers, whose number rests on a slight overlap of the bands, so these figures are only rough.", "The remaining notes are on the crystal's structure and ground state.", "The magnetic order is undecided, since an order that lay near or below parallel spins in rougher runs has no final run on this structure.", "A distortion to a lower symmetry strains the crystal by up to 0.4%, which is averaged out in the structure that is given.", "Spin–orbit coupling takes the ground state's density of states at the Fermi level from 0.18 to 0.32 per eV per atom."]}, "run_times": {"this_property": ["r²SCAN+rVV10 single point with band energies, with its SCF unconverged, 10 runs (16 atoms, 448 k-points, spin-polarised): from 12 min (bands at 320 k-points) to 42 min (bands at 119 k-points) on 16 vCPUs, summing to 3.6 h.", "r²SCAN+rVV10 single point with band energies, 5 runs (16 atoms, 448 k-points, spin-polarised): from 36 min (bands at 46 k-points) to 51 min (bands at 320 k-points) on 32 vCPUs (Intel Xeon), summing to 3.7 h.", "BoltzTraP2, band interpolation and Boltzmann transport, 3 runs (16 atoms, 17 bands): from 3 s (119 irreducible k-points) to 5 s (320 irreducible k-points) on 4 vCPUs (AMD EPYC), summing to 13 s.", "Together these used 174 vCPU-hours."]}}